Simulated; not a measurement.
{"formula": "TmCuW2O8", "space_group": "P2/c", "property": "phonon spectrum", "method": {"name": "harmonic phonons by finite displacements in r²SCAN", "program": "Our DFT code for the forces and phonopy 4.13 for the interpolation, with our own scripts for the force constants and sums", "known_error": "In our tests of r²SCAN on insulators without moments, the highest optical frequency at Γ, without any longitudinal shift, was typically 1.3% from the measured one (91 crystals) and the entropy at 298 K 1.2% (62), with nine in ten within about 6 and 4%, but one soft polar mode was 30% too low."}, "notes": ["The force constants are from frozen waves at 8 distinct wavevectors, on a superlattice that is at least 9 Å across.", "The LO–TO splitting is from Born charges and ε∞ found by perturbation theory in our DFT code with r²SCAN.", "The optical frequencies at Γ are without the shift of the longitudinal modes.", "On a superlattice under 10 Å across the displacements may be off by 5% or more, since it has few of the long waves on which they rest.", "The sums over the modes are given whether or not the crystal survives to each temperature, and leave out anharmonicity and thermal expansion.", "The sums also lack the part of the 4f electrons that are held in the core.", "An instability between the calculated wavevectors could be missed, as could a weak one to a uniform strain.", "The Debye temperature is that of a Debye spectrum with the same mean frequency, and can lie far from the usual one, which rests on the sound waves.", "The dispersion's lines are in the reciprocal axes of the conventional cell, and run from Γ up to the wave that doubles the primitive cell. A point with * is interpolated, which is least sure for the lowest branches, and can make a real mode imaginary. At ζ = 0 the longitudinal modes have their shift for that direction. On a superlattice under 10 Å across, a low mode with * can be off by half or more, as one was in our test of HfVGe.", "Wavevectors q are in the reciprocal axes of the conventional cell.", "Our tests of these vibrations against measurement had no crystal with a partly filled 4f shell in the core.", "The values leave out spin–orbit coupling.", "The remaining notes are on the crystal's structure and ground state.", "Tm is calculated as trivalent, with its 4f electrons held in the core, so their moment and levels are left out. Its PAW file is pslibrary's, regenerated with an added f projector that was set by agreement with VASP.", "r²SCAN binds monovalent Cu in oxides too weakly against divalent Cu and the metal, by about 0.1 eV for each Cu atom in our test against measurement. So it makes Cu₂O unstable against CuO and Cu, though the real one is stable. Tm's empty 4f level may really lie below the conduction band, and narrow the gap.", "r²SCAN puts Cu's and Ag's filled d levels too high, so such a compound's gap is typically 0.8 to 1.5 eV too narrow, and can close.", "The ground state's values with spin–orbit coupling are our DFT code's without it, plus the changes that VASP finds in r²SCAN, since our DFT code can't add it with our PAW files that hold 4f electrons in the core."], "structure": {"cell": {"a": 4.978, "b": 5.845, "c": 10.814, "beta": 114.51}, "sites": [["Tm", "2e", 0, 0.1844, 0.25], ["Cu", "2f", 0.5, 0.7898, 0.25], ["W", "4g", 0.2355, 0.3219, 0.9853], ["O", "4g", 0.1541, 0.4113, 0.6136], ["O", "4g", 0.2157, 0.1323, 0.1116], ["O", "4g", 0.2708, 0.1294, 0.8633], ["O", "4g", 0.3446, 0.3878, 0.4043]], "relaxed_in": "r²SCAN", "starting_structure": "a measured one from the Crystallography Open Database"}, "values": {"has_imaginary_modes": false, "highest_frequency_cm-1": 886, "optical_frequencies_at_gamma_cm-1": [34, 51, 69, 69, 77, 83, 100, 107, 113, 114, 120, 127, 138, 139, 144, 149, 157, 162, 167, 176, 176, 215, 228, 232, 234, 236, 255, 259, 272, 273, 281, 284, 285, 295, 311, 314, 331, 344, 350, 369, 376, 390, 394, 405, 425, 433, 456, 467, 480, 482, 511, 543, 546, 557, 593, 677, 684, 685, 685, 689, 710, 755, 755, 767, 823, 839, 841, 876, 884], "highest_longitudinal_frequency_at_gamma_cm-1": 886, "frequencies_at_zone_boundary_cm-1": {"q = (0, 0, 1/2)": [29, 29, 35, 35, 67, 67, 84, 84, 84, 84, 94, 94, 117, 117, 132, 132, 147, 147, 156, 156, 169, 169, 178, 178, 220, 220, 240, 240, 245, 245, 265, 265, 278, 278, 286, 286, 301, 301, 324, 324, 350, 350, 370, 370, 397, 397, 415, 415, 448, 448, 478, 478, 497, 497, 545, 545, 583, 583, 681, 681, 685, 685, 701, 701, 761, 761, 827, 827, 846, 846, 881, 881], "q = (0, 1/2, 0)": [30, 42, 47, 58, 70, 78, 80, 87, 96, 97, 97, 110, 112, 124, 126, 134, 141, 142, 146, 147, 152, 162, 164, 174, 224, 226, 235, 242, 249, 250, 253, 265, 274, 279, 292, 314, 314, 314, 324, 344, 347, 362, 380, 382, 391, 393, 398, 416, 438, 446, 474, 478, 479, 529, 544, 546, 563, 609, 675, 683, 690, 693, 713, 745, 754, 762, 772, 831, 838, 842, 866, 885], "q = (1/2, 0, 0)": [46, 58, 60, 76, 78, 81, 83, 86, 86, 94, 98, 102, 108, 110, 133, 138, 142, 161, 165, 171, 175, 177, 184, 190, 201, 208, 220, 232, 248, 260, 261, 270, 283, 283, 298, 303, 310, 318, 324, 324, 332, 343, 367, 371, 381, 391, 399, 421, 427, 455, 471, 477, 496, 510, 545, 545, 579, 657, 666, 671, 699, 706, 708, 733, 739, 768, 801, 826, 837, 848, 850, 859], "q = (0, 1/2, 1/2)": [48, 48, 61, 61, 74, 74, 77, 77, 85, 85, 106, 106, 128, 128, 131, 131, 138, 138, 146, 146, 151, 151, 170, 170, 225, 225, 239, 239, 251, 251, 262, 262, 273, 273, 304, 304, 318, 318, 327, 327, 356, 356, 382, 382, 396, 396, 412, 412, 431, 431, 478, 478, 502, 502, 545, 545, 589, 589, 677, 677, 699, 699, 713, 713, 762, 762, 803, 803, 848, 848, 875, 875], "q = (1/2, 0, 1/2)": [50, 50, 67, 67, 75, 75, 83, 83, 91, 91, 102, 102, 113, 113, 137, 137, 149, 149, 168, 168, 174, 174, 192, 192, 202, 202, 225, 225, 251, 251, 270, 270, 285, 285, 294, 294, 313, 313, 329, 329, 345, 345, 359, 359, 385, 385, 413, 413, 439, 439, 476, 476, 503, 503, 546, 546, 605, 605, 675, 675, 700, 700, 715, 715, 787, 787, 790, 790, 844, 844, 856, 856], "q = (1/2, 1/2, 1/2)": [51, 51, 69, 69, 78, 78, 82, 82, 98, 98, 108, 108, 121, 121, 124, 124, 141, 141, 170, 170, 175, 175, 201, 201, 211, 211, 225, 225, 248, 248, 268, 268, 289, 289, 292, 292, 310, 310, 321, 321, 345, 345, 374, 374, 401, 401, 416, 416, 428, 428, 485, 485, 494, 494, 543, 543, 606, 606, 659, 659, 696, 696, 726, 726, 777, 777, 791, 791, 839, 839, 863, 863], "q = (1/2, 1/2, 0)": [55, 58, 63, 70, 73, 78, 79, 93, 96, 104, 105, 107, 113, 114, 122, 124, 140, 157, 164, 171, 175, 176, 198, 205, 208, 216, 216, 226, 252, 254, 258, 272, 279, 285, 288, 303, 307, 314, 321, 323, 330, 353, 386, 388, 389, 407, 410, 417, 418, 435, 484, 484, 487, 499, 540, 544, 596, 624, 646, 671, 698, 699, 700, 750, 760, 767, 792, 828, 833, 838, 843, 872]}, "dispersion_cm-1": {"(ζ, 0, 0)": {"ζ = 0": [0, 0, 0, 35, 51, 69, 69, 77, 83, 100, 108, 113, 114, 121, 127, 137, 139, 144, 151, 159, 162, 167, 176, 177, 215, 231, 234, 236, 238, 255, 263, 272, 276, 284, 285, 295, 311, 311, 314, 331, 344, 351, 369, 376, 390, 398, 405, 425, 433, 456, 470, 480, 482, 511, 543, 546, 593, 652, 677, 684, 685, 689, 710, 723, 755, 755, 767, 823, 839, 842, 876, 884], "ζ = 1/4*": [36, 44, 52, 58, 70, 77, 79, 81, 92, 97, 97, 103, 112, 115, 125, 136, 136, 143, 158, 163, 169, 173, 183, 190, 213, 216, 222, 244, 249, 251, 258, 276, 277, 286, 290, 299, 317, 319, 325, 328, 339, 339, 367, 370, 388, 390, 406, 421, 433, 454, 472, 487, 493, 497, 545, 546, 578, 649, 673, 680, 695, 700, 704, 731, 744, 765, 781, 824, 837, 846, 869, 870], "ζ = 1/2": [46, 58, 60, 76, 78, 81, 83, 86, 86, 94, 98, 102, 108, 110, 133, 138, 142, 161, 165, 171, 175, 177, 184, 190, 201, 208, 220, 232, 248, 260, 261, 270, 283, 283, 298, 303, 310, 318, 324, 324, 332, 343, 367, 371, 381, 391, 399, 421, 427, 455, 471, 477, 496, 510, 545, 545, 579, 657, 666, 671, 699, 706, 708, 733, 739, 768, 801, 826, 837, 848, 850, 859]}, "(0, ζ, 0)": {"ζ = 0": [0, 0, 0, 34, 60, 69, 69, 83, 83, 100, 107, 113, 114, 120, 129, 137, 144, 147, 149, 157, 162, 167, 176, 177, 215, 228, 231, 236, 237, 255, 259, 273, 278, 281, 284, 285, 295, 311, 315, 331, 350, 366, 369, 376, 394, 401, 405, 425, 433, 462, 467, 480, 482, 543, 544, 546, 557, 596, 677, 684, 685, 689, 710, 752, 755, 755, 767, 823, 841, 856, 876, 886], "ζ = 1/4*": [24, 36, 36, 52, 64, 67, 76, 81, 88, 97, 101, 113, 115, 121, 133, 136, 140, 144, 147, 154, 156, 165, 171, 172, 217, 229, 232, 238, 246, 254, 257, 272, 273, 282, 288, 291, 306, 314, 316, 339, 359, 367, 369, 377, 392, 395, 401, 427, 430, 455, 473, 477, 481, 537, 543, 546, 560, 602, 675, 684, 688, 692, 711, 747, 754, 764, 764, 826, 840, 850, 873, 884], "ζ = 1/2": [30, 42, 47, 58, 70, 78, 80, 87, 96, 97, 97, 110, 112, 124, 126, 134, 141, 142, 146, 147, 152, 162, 164, 174, 224, 226, 235, 242, 249, 250, 253, 265, 274, 279, 292, 314, 314, 314, 324, 344, 347, 362, 380, 382, 391, 393, 398, 416, 438, 446, 474, 478, 479, 529, 544, 546, 563, 609, 675, 683, 690, 693, 713, 745, 754, 762, 772, 831, 838, 842, 866, 885]}, "(0, 0, ζ)": {"ζ = 0": [0, 0, 0, 39, 51, 69, 69, 77, 83, 100, 109, 113, 114, 127, 128, 137, 139, 144, 151, 162, 167, 175, 176, 177, 215, 229, 231, 234, 236, 255, 259, 272, 274, 284, 285, 294, 295, 311, 314, 331, 344, 354, 369, 376, 390, 397, 405, 425, 436, 456, 480, 481, 482, 511, 543, 546, 575, 593, 677, 684, 685, 686, 689, 710, 755, 767, 823, 829, 839, 855, 876, 884], "ζ = 1/4*": [16, 19, 37, 42, 46, 70, 71, 77, 84, 97, 100, 109, 118, 119, 129, 134, 142, 150, 150, 160, 167, 172, 177, 177, 216, 225, 236, 237, 238, 252, 262, 269, 275, 283, 283, 293, 296, 306, 319, 329, 346, 353, 369, 373, 391, 399, 409, 421, 440, 454, 478, 479, 488, 507, 544, 546, 577, 589, 678, 683, 685, 685, 693, 707, 757, 765, 824, 829, 841, 852, 878, 883], "ζ = 1/2": [29, 29, 35, 35, 67, 67, 84, 84, 84, 84, 94, 94, 117, 117, 132, 132, 147, 147, 156, 156, 169, 169, 178, 178, 220, 220, 240, 240, 245, 245, 265, 265, 278, 278, 286, 286, 301, 301, 324, 324, 350, 350, 370, 370, 397, 397, 415, 415, 448, 448, 478, 478, 497, 497, 545, 545, 583, 583, 681, 681, 685, 685, 701, 701, 761, 761, 827, 827, 846, 846, 881, 881]}}, "density_of_states": {"bin_width_cm-1": 50, "percent_of_modes": [2, 12, 11, 8, 7, 9, 7, 6, 6, 5, 4, 1, 1, 5, 4, 4, 4, 3]}, "mean_frequency_cm-1": 361, "mean_frequency_by_element_cm-1": {"Tm": 124, "Cu": 114, "W": 194, "O": 463}, "debye_temperature_of_the_mean_frequency_K": 692, "widest_gap_cm-1": 9, "branch_groups": [{"branches": 56, "range_cm-1": [0, 548], "kinetic_energy_percent": {"O": 59, "W": 20, "Cu": 11, "Tm": 11}}, {"branches": 16, "range_cm-1": [557, 886], "kinetic_energy_percent": {"O": 94}}], "zero_point_energy_meV_per_atom": 67.1, "vibrational_free_energy_meV_per_atom": {"50 K": 67, "100 K": 64, "200 K": 53, "298 K": 34, "600 K": -59, "1000 K": -238}, "vibrational_entropy_J_per_K_mol_atoms": {"50 K": 2.3, "100 K": 6.7, "200 K": 15.0, "298 K": 21.9, "600 K": 36.7, "1000 K": 48.8}, "isochoric_heat_capacity_J_per_K_mol_atoms": {"50 K": 4.1, "100 K": 8.9, "200 K": 15.3, "298 K": 18.9, "600 K": 22.9, "1000 K": 24.2}, "isochoric_specific_heat_at_298_K_J_per_g_K": 0.311, "mean_on_site_force_constant_N_per_m": {"Tm": 211, "Cu": 59, "W": 743, "O": 248}, "rms_displacement_along_one_axis_at_298_K_Å": {"Tm": 0.085, "Cu": 0.122, "W": 0.072, "O": 0.095}, "rms_displacement_along_one_axis_at_0_K_Å": {"Tm": 0.033, "Cu": 0.053, "W": 0.029, "O": 0.057}, "rms_displacement_by_axis_at_298_K_Å": {"Tm": {"a": 0.093, "b": 0.09, "c": 0.08}, "Cu": {"a": 0.092, "b": 0.154, "c": 0.104}, "W": {"a": 0.067, "b": 0.077, "c": 0.073}, "O": {"a": 0.092, "b": 0.101, "c": 0.093}}}, "ground_state": {"method": "r²SCAN", "program": "our DFT code", "energy_above_hull_meV_per_atom": 9, "magnetic_order_without_4f_moments": "none"}, "notes_on_the_results": {"notes": ["The zone's boundary is listed only where a wave doubles the cell. The softest mode there has 51% of its kinetic energy on W, 22% on Tm and 20% on O, and moves the atoms mostly along b. O moves furthest."]}, "run_times": {"this_property": ["Our DFT code, r²SCAN single point, 166 runs: from 12 s (24 atoms, 96 k-points) to 2.0 min (48 atoms, 48 k-points) on 16 vCPUs, summing to 2.4 h.", "Our DFT code, r²SCAN DFPT permittivity and Born charges with their ground state (24 atoms, 80 k-points, 320-point k-mesh for the field's response in a reduced basis): 10 min on 16 vCPUs (Intel Xeon).", "phonopy, phonon spectrum and thermal properties from given force constants (24 atoms): 20 s on 4 vCPUs (Intel Xeon).", "phonopy, phonon density of states from given force constants (24 atoms): 7 s on 4 vCPUs (Intel Xeon).", "phonopy, phonon dispersion from given force constants (24 atoms): 2 s on 4 vCPUs (Intel Xeon).", "Together these used 41 vCPU-hours."]}}